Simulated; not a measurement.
{"formula": "NaTlV2Cl8", "space_group": "R-3", "property": "band gap", "method": {"name": "HSE06, without phonons or spin–orbit coupling, but for the values that name the coupling", "program": "dft", "known_error": "In our tests on 44 magnetic insulators of 3d metals, HSE06 missed the measured gap, mostly an edge of absorption, by 0.7 eV on average, and was usually too wide."}, "notes": ["HSE06's band edges were sought on its k-mesh, at points where the ground state's bands lie at or near their edges, and where its own levels pointed to a narrower gap. So a place that symmetry doesn't fix is usually taken from those bands, and is only rough.", "Excitations within a partly filled d shell can absorb light far below this gap.", "That is with the moments along c, and is only an estimate, since a magnet's band edges may be other states in the two methods.", "Coordinates of k are in the reciprocal axes of the conventional cell.", "The remaining notes are on the crystal's structure and ground state.", "r²SCAN+U+rVV10 can choose the wrong magnetic order, or give one to a crystal that really has none."], "caution": "The crystal's structure or ground state is in some doubt; see the notes after the results.", "values": {"band_gap_eV": 3.46, "gap_type": "direct", "valence_top_at": "near k = (0.4, −0.05, 1.3)", "conduction_bottom_at": "near k = (0.4, −0.05, 1.3)", "least_direct_gap_eV": 3.46, "band_gap_with_spin_orbit_eV": 3.46, "sizes_of_the_largest_moments_within_atomic_spheres_μB": {"V": 1.66}}, "structure": {"cell": {"a": 6.422, "c": 26.837}, "sites": [["Na", "3a", 0, 0, 0], ["Tl", "3b", 0, 0, 0.5], ["V", "6c", 0, 0, 0.2494], ["Cl", "6c", 0, 0, 0.1665], ["Cl", "18f", -0.0124, 0.3454, 0.9397]], "relaxed_in": "r²SCAN+U+rVV10 (U = 1 eV on V)", "starting_structure": "a calculated one from the Alexandria database"}, "ground_state": {"method": "r²SCAN+U+rVV10", "program": "dft", "energy_above_hull_meV_per_atom": 94, "band_gap_eV": 2.21, "band_gap_with_spin_orbit_eV": 2.21, "magnetic_order": "ferromagnetic", "kind_of_order_is_decided_in_this_method": false}, "notes_on_the_results": {"notes": ["Both edges belong to the majority spin.", "Spin–orbit coupling doesn't change the gap in r²SCAN+U+rVV10 on this structure, and so is taken not to change HSE06's.", "The remaining notes are on the crystal's structure and ground state.", "The magnetic order is undecided, since the lowest states are too close to rank with confidence.", "The gap depends on the order: in r²SCAN+U+rVV10 and on the same k-points, another state, with opposed spins and no net moment, has a gap that is 0.09 eV wider."]}, "run_times": {"this_property": ["HSE06 single point with band energies (12 atoms, 25 k-points, bands at 6 k-points, spin-polarised): 19 s on 16 vCPUs (AMD EPYC)."]}}